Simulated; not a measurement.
{"formula": "Cu3PO4", "space_group": "I-42m", "property": "Seebeck coefficient against doping and temperature", "of": {"carriers": "electrons"}, "method": {"name": "Boltzmann equation at a constant relaxation time, on r²SCAN's bands with spin–orbit coupling", "program": "The DFT code and BoltzTraP2 26.3.1", "known_error": "In our tests on six undoped semimetals at 300 K, it had the wrong sign in four, and missed the measured coefficients by 9 to 177 μV/K. In later tests with the DFT code on ScAs and WSi₂, whose bands overlap by over 1 eV, it had the right signs, and missed their small coefficients by up to 7 μV/K. Our only test on a doped crystal whose bands overlap by over 0.1 eV in r²SCAN was Cu₃SbSe₄, which is really a semiconductor, and there it missed measured coefficients by up to 340 μV/K."}, "notes": ["BoltzTraP2 interpolated the bands from 272 k-points that symmetry leaves distinct, and misses further points near the edges by about 1 meV.", "Each mass is that of one parabolic band with as many electrons and the same conductivity or Seebeck coefficient. Those are of the electrons alone, and count the undoped crystal's own among them.", "The values without an axis are for grains of all orientations side by side.", "While one sign of carrier conducts, the coefficient depends on how the relaxation time changes with energy, and not on its length. The second set of values has scattering in proportion to the density of states, which in doped crystals missed measurements by more, nearly always falling short, and sometimes had the wrong sign. Among undoped semimetals it had the measured sign in CoSi, NbP, NbAs, TaAs and ScAs, but on r²SCAN's bands not in Fe₂VAl.", "Doping only moves the Fermi level in the static crystal's bands, which is crude at 10²¹ per cm³. Phonon drag and polarons are left out, and whether the crystal can be so doped or so heated isn't calculated.", "The remaining notes are on the crystal's structure and ground state.", "r²SCAN binds monovalent Cu in oxides too weakly against divalent Cu and the metal, by about 0.1 eV for each Cu atom in our test against measurement. So it makes Cu₂O unstable against CuO and Cu, though the real one is stable.", "r²SCAN puts Cu's and Ag's filled d levels too high, so such a compound's gap is typically 0.8 to 1.5 eV too narrow, and can close."], "caution": "Some of these results are doubtful; see the notes after them.", "values": {"net_doping_per_cm3": [1e+18, 1e+19, 1e+20, 1e+21], "seebeck_coefficient_microvolt_per_K": {"300 K": [0, -1, -10, -16], "600 K": [-28, -29, -33, -32], "900 K": [-49, -49, -51, -47]}, "seebeck_coefficient_with_scattering_by_density_of_states_microvolt_per_K": {"300 K": [-100, -98, -81, -9], "600 K": [-70, -69, -62, -18], "900 K": [-64, -64, -60, -27]}, "seebeck_coefficient_by_axis_microvolt_per_K": {"a": {"300 K": [9, 8, -3, -16], "600 K": [-18, -19, -25, -32], "900 K": [-41, -41, -44, -46]}, "c": {"300 K": [-22, -23, -26, -17], "600 K": [-53, -53, -53, -33], "900 K": [-68, -68, -68, -49]}}, "conductivity_over_relaxation_time_1e18_per_ohm_m_s": {"300 K": [14, 14, 14, 47], "600 K": [19, 19, 20, 47], "900 K": [25, 25, 26, 48]}, "conductivity_over_relaxation_time_by_axis_1e18_per_ohm_m_s": {"a": {"300 K": [15, 15, 15, 49], "600 K": [20, 20, 21, 48], "900 K": [26, 27, 27, 49]}, "c": {"300 K": [12, 12, 12, 45], "600 K": [16, 17, 17, 45], "900 K": [23, 23, 24, 46]}}, "undoped_seebeck_coefficient_microvolt_per_K": {"300 K": 0, "600 K": -28, "900 K": -49}, "undoped_seebeck_coefficient_with_scattering_by_density_of_states_microvolt_per_K": {"300 K": -100, "600 K": -70, "900 K": -64}, "undoped_seebeck_coefficient_by_axis_microvolt_per_K": {"a": {"300 K": 9, "600 K": -18, "900 K": -41}, "c": {"300 K": -22, "600 K": -53, "900 K": -68}}, "undoped_conductivity_over_relaxation_time_1e18_per_ohm_m_s": {"300 K": 14, "600 K": 19, "900 K": 25}, "undoped_conductivity_over_relaxation_time_by_axis_1e18_per_ohm_m_s": {"a": {"300 K": 15, "600 K": 20, "900 K": 26}, "c": {"300 K": 12, "600 K": 16, "900 K": 22}}, "undoped_carriers_of_each_sign_per_cm3": {"300 K": 2.3e+20, "600 K": 3.4e+20, "900 K": 4.7e+20}, "fermi_level_above_the_conduction_band_bottom_eV": {"300 K": [0.28, 0.28, 0.29, 0.68], "600 K": [0.35, 0.35, 0.36, 0.68], "900 K": [0.42, 0.42, 0.43, 0.68]}, "conductivity_mass_in_electron_masses": {"300 K": [0.54, 0.54, 0.54, 0.59], "600 K": [0.55, 0.55, 0.56, 0.6], "900 K": [0.57, 0.57, 0.57, 0.6]}, "seebeck_mass_in_electron_masses": {"300 K": [0.51, 0.51, 0.51, 0.54], "600 K": [0.52, 0.52, 0.52, 0.54], "900 K": [0.53, 0.53, 0.53, 0.54]}, "highest_power_factor_over_relaxation_time_1e10_W_per_m_K2_s": {"300 K": 1.6, "600 K": 5.4, "900 K": 11}, "doping_at_that_power_factor_per_cm3": {"300 K": 4e+20, "600 K": 7e+20, "900 K": 8e+20}, "seebeck_coefficient_at_that_power_factor_microvolt_per_K": {"300 K": -27, "600 K": -41, "900 K": -51}, "overlap_of_these_bands_eV": 0.27}, "structure": {"cell": {"a": 4.467, "c": 8.938}, "sites": [["Cu", "2a", 0, 0, 0], ["Cu", "4d", 0, 0.5, 0.25], ["P", "2b", 0, 0, 0.5], ["O", "8i", 0.3002, 0.3002, 0.1001]], "relaxed_in": "r²SCAN", "starting_structure": "a guess, made by putting other elements into a known structure and scaling its cell"}, "ground_state": {"method": "r²SCAN", "program": "dft", "energy_above_hull_meV_per_atom": 169, "magnetic_order": "none"}, "notes_on_the_results": {"notes": ["The undoped crystal's own electrons and holes change the coefficient by 10 μV/K or more up to 10²⁰ per cm³ at 300 K, up to 10²⁰ at 600 K and up to 10²⁰ at 900 K, and the second set's often at heavier doping and lower temperature too. Those values hang on the overlap, and on giving electrons and holes the same relaxation time. r²SCAN can close a real gap. HSE06 gives these bands a gap of 1.26 eV.", "The bands have an overlap of 0.27 eV, against an overlap of 0.27 eV without spin–orbit coupling. A narrow gap or an overlap can change much with the method, and these results with it.", "Within 0.3 eV of their bottom, the conduction bands have minima at Γ (one valley).", "If the real crystal has a gap, even HSE06 may leave it too narrow or closed, since the structure was relaxed without one, which can move the bonds that set it.", "The undoped values hang on the overlap, and the coefficient above all on the assumption that electrons and holes have the same relaxation time.", "The highest power factor is sought among the dopings of 10¹⁷ to 10²¹ per cm³ that give the coefficient the carriers' own sign, and leave the Fermi level within 0.5 eV of the overlap. At 300, 600 and 900 K its coefficient is under 100 μV/K in size, so the carriers' own conduction of heat would leave a poor thermoelectric.", "The remaining notes are on the crystal's structure and ground state.", "The crystal's relaxation moved far from the starting structure."]}, "run_times": {"this_property": ["r²SCAN+SOC single point with band energies, 3 runs (8 atoms, 600 k-points): from 16 s (bands at 50 k-points) to 33 s (bands at 200 k-points) on 16 vCPUs, summing to 66 s.", "BoltzTraP2, band interpolation and Boltzmann transport (8 atoms, 30 bands, 272 irreducible k-points): 26 s on 4 vCPUs (Intel Xeon).", "BoltzTraP2, band interpolation and search for valleys (8 atoms, 30 bands, 272 irreducible k-points): 4 s on 4 vCPUs (Intel Xeon).", "Together these used 20 vCPU-minutes."]}}